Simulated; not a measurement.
{"formula": "C24H14", "space_group": "P2_1/c", "property": "spin–orbit splittings at the band edges", "method": {"name": "r²SCAN with spin–orbit coupling", "program": "dft", "known_error": "In our tests on 11 semiconductors with no atom heavier than tellurium, r²SCAN's split-off energies were typically 5% under the measured ones (in Carrier and Wei, arXiv:cond-mat/0403409), while its gaps are usually too narrow, and its spin splittings have had only one test against measurement (Sakano et al., arXiv:1205.3005)."}, "notes": ["The bands, and so the gap, were made self-consistent with spin–orbit coupling, with no atom moved.", "The crystal has an inversion, which with time reversal keeps every level twofold, so no band's spins are split.", "Coordinates of k are in the reciprocal axes of the conventional cell."], "caution": "The crystal's structure or ground state is in some doubt; see the notes after the results.", "values": {"r²SCAN_gap_without_the_coupling_eV": 0.92, "r²SCAN_gap_with_the_coupling_eV": 0.92, "valence_top_at": "near k = (0, 0.46, 0)", "conduction_bottom_at": "zone-boundary point k = (0.5, 0, 0)", "valence_spin_splitting_meV": 0, "valence_spin_splitting_coefficient_α_eV_Å": 0, "conduction_spin_splitting_meV": 0, "conduction_spin_splitting_coefficient_α_eV_Å": 0}, "structure": {"cell": {"a": 11.504, "b": 5.394, "c": 11.157, "beta": 90.95}, "sites": [["C", "4e", 0.0238, 0.2536, 0.3931], ["C", "4e", 0.0318, 0.6026, 0.0275], ["C", "4e", 0.142, 0.2197, 0.3609], ["C", "4e", 0.1546, 0.6381, 0.9983], ["C", "4e", 0.1948, 0.1244, 0.7785], ["C", "4e", 0.2075, 0.0246, 0.4153], ["C", "4e", 0.2232, 0.6766, 0.5505], ["C", "4e", 0.3115, 0.1553, 0.7488], ["C", "4e", 0.3272, 0.5023, 0.8864], ["C", "4e", 0.3406, 0.6521, 0.5234], ["C", "4e", 0.3772, 0.3387, 0.8023], ["C", "4e", 0.3925, 0.6907, 0.943], ["H", "4e", 0.0216, 0.592, 0.6489], ["H", "4e", 0.1442, -0.0245, 0.7386], ["H", "4e", 0.187, 0.5474, 0.6142], ["H", "4e", 0.3493, 0.0308, 0.6837], ["H", "4e", 0.3908, 0.507, 0.5668], ["H", "4e", 0.4684, 0.1389, 0.2812], ["H", "4e", 0.484, 0.7085, 0.923]], "relaxed_in": "r²SCAN+rVV10", "starting_structure": "a measured one from the Crystallography Open Database"}, "ground_state": {"method": "r²SCAN+rVV10", "program": "dft", "energy_above_hull_meV_per_atom": 149, "magnetic_order": "none"}, "notes_on_the_results": {"notes": ["Without the coupling, neither edge is a threefold level that lies clear of the other bands, so no split-off energy is given.", "The remaining notes are on the crystal's structure and ground state.", "Its volume ends 5% smaller than in the measured structure from which it began. The calculation leaves out thermal and zero-point expansion.", "In our tests on crystals of molecules, so narrow a gap in r²SCAN+rVV10 was typically 25 to 40% narrower than HSE06's, which may itself be too narrow."]}, "run_times": {"this_property": ["r²SCAN single point, 2 runs (76 atoms): 13 s (12 k-points) and 17 s (72 k-points) on 16 vCPUs.", "r²SCAN single point with band energies, 2 runs (76 atoms, 36 k-points): 29 s (bands at 56 k-points) and 96 s (bands at 73 k-points) on 16 vCPUs (Intel Xeon).", "r²SCAN+SOC single point with band energies (76 atoms, 24 k-points, with a search for the band edges over many further k-points): 67 s on 16 vCPUs (Intel Xeon).", "Together these used 59 vCPU-minutes."]}}